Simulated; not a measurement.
{"formula": "La3NiAl", "space_group": "P4_2/mnm", "property": "relaxed structure and formation energy", "method": {"name": "r²SCAN", "program": "dft", "known_error": "On alloys and other crystals with few anions or none in our tests, it missed measured formation enthalpies by 0.05 eV per atom and volumes by 1.5% on average. Its competing phases and elements may have used any of our builds. Put on one zero, their energies agreed within 0.13 meV per atom in nine of ten, but about one magnetic run in fifty ended in another state."}, "notes": ["A learned potential took the relaxation's first steps, and DFT finished it. No distortion of lower symmetry was looked for, except any that an order of spins or orbitals brings, so the crystal may be unstable against one.", "The hull is built from a list of measured and predicted phases of these elements, in the same method. Most of those were relaxed by a learned potential and then loosely by DFT, which in a few left the potential's cell as it was.", "In our tests the cohesive energies of 22 transition metals missed by 0.4 eV per atom on average, and a compound carries its elements' errors in proportion.", "The states at the Fermi level are averaged over about 0.1 eV.", "A label such as La1 counts that element's sites, in the structure's order.", "The formation energy is relative to double hcp La, ferromagnetic fcc Ni and fcc Al.", "Our list of phases has no other structure of this formula, so none was compared."], "caution": "Some of these results are doubtful; see the notes after them.", "structure": {"cell": {"a": 10.87, "c": 4.604}, "sites": [["La", "4f", 0.108, 0.108, 0], ["La", "8i", 0.1829, 0.4829, 0], ["Ni", "4f", 0.4169, 0.4169, 0], ["Al", "4g", 0.1884, 0.8116, 0]], "relaxed_in": "r²SCAN", "before_relaxation": {"source": "a calculated one from the Alexandria database", "space_group": "P4_2/mnm", "cell": {"a": 10.75, "c": 4.618}, "sites": [["La", "4f", 0.1137, 0.1137, 0], ["La", "8i", 0.1756, 0.4789, 0], ["Ni", "4f", 0.4167, 0.4167, 0], ["Al", "4g", 0.1904, 0.8096, 0]]}}, "values": {"formation_energy_eV_per_atom": -0.266, "energy_above_hull_meV_per_atom": 63, "cohesive_energy_eV_per_atom": 4.27, "band_gap_eV": 0.0, "states_at_fermi_level_per_eV_per_atom": 0.82, "unenhanced_sommerfeld_coefficient_mJ_per_K2_per_mol_of_atoms": 1.92, "density_g_per_cm3": 6.13, "volume_Å3_per_atom": 27.2, "magnetic_order": "ferromagnetic", "kind_of_order_is_decided_in_this_method": false, "net_moment_μB_per_formula_unit": 1.11, "dimensions_of_bonding": 3, "is_polar": false, "nearest_neighbours_Å": {"Ni–Ni": 2.56, "La–Ni": 2.64, "Ni–Al": 2.81}, "neighbours": {"La1": "4 Ni at 3.11 Å, 5 La (1 at 3.32 and 4 at 3.51 Å) and 4 Al (2 at 3.34 and 2 at 3.89 Å)", "La2": "1 Ni at 2.64 Å, 3 Al (2 at 3.27 and 1 at 3.57 Å) and 7 La (2 at 3.51, 4 at 3.64 and 1 at 3.99 Å)", "Ni": "1 Ni at 2.56 Å, 6 La (2 at 2.64 and 4 at 3.11 Å) and 2 Al at 2.81 Å", "Al": "2 Ni at 2.81 Å (110° apart) and 10 La at 3.27 to 3.89 Å"}, "lowest_mixture_of_other_formulas": [{"formula": "La3Al", "space_group": "P6_3/mmc", "share_of_atoms": 0.369, "formation_energy_eV_per_atom": -0.259, "structure_is_from": "the Materials Project"}, {"formula": "LaNiAl", "space_group": "C2/m", "share_of_atoms": 0.323, "formation_energy_eV_per_atom": -0.532, "structure_is_from": "OQMD"}, {"formula": "La7Ni3", "space_group": "P6_3mc", "share_of_atoms": 0.308, "formation_energy_eV_per_atom": -0.2, "structure_is_from": "the Materials Project"}], "energy_above_that_mixture_meV_per_atom": 63}, "notes_on_the_results": {"notes": ["A rougher run with slight opposed spins ended close enough in energy to parallel spins that those may not be the lowest, so the kind of order isn't decided.", "DFT often gives a metal weak moments that the real one lacks, so this one's may not be real."]}, "run_times": {"relaxation_and_ground_state": ["The learned potential PET-OMat, first guess at the structure, which DFT may not use (20 atoms): 13 s on 4 vCPUs (AMD EPYC).", "r²SCAN single point, 2 runs (20 atoms): 32 s (72 k-points, light settings) and 66 s (24 k-points, spin-polarised) on 4 vCPUs (Intel Xeon).", "r²SCAN single point, 10 runs (20 atoms): from 19 s (192 k-points) to 2.1 min (72 k-points, spin-polarised, light settings) on 16 vCPUs (Intel Xeon), summing to 11 min.", "r²SCAN relaxation, 2 runs (20 atoms, 72 k-points): 33 s (7 steps) and 6.8 min (spin-polarised, 8 steps) on 16 vCPUs (Intel Xeon).", "r²SCAN single point with band energies (20 atoms, 192 k-points, bands at 72 k-points, spin-polarised): 2.8 min on 16 vCPUs (Intel Xeon).", "Together these used 5.9 vCPU-hours."]}}